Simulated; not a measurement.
{"formula": "Li8CeSe6", "space_group": "R-3", "property": "effective masses", "method": {"name": "r²SCAN without spin–orbit coupling or phonons, as the bare bands' conductivity masses, averaged over each edge's carriers at 300 K", "program": "The DFT code and BoltzTraP2 26.3.1"}, "notes": ["A carrier's mass is the harmonic mean over directions.", "The distance to the next band is the least at one k-point, among the states within 0.1 eV of the edge.", "A density-of-states mass gives the effective density of states at 300 K, and can lie under the conductivity mass where a band isn't parabolic.", "Values are capped at 50 mₑ. A heavier mass is only rough, and the interpolation's noise can make it far too light.", "Coordinates of k are in the reciprocal axes of the conventional cell.", "The remaining notes are on the crystal's structure and ground state.", "r²SCAN leaves the 4f electron of trivalent Ce at the Fermi level, which can make an insulator a metal. A partly filled 4f shell has several states in r²SCAN, and a calculation can end in one that is up to 0.1 eV per atom above the lowest.", "The gap in r²SCAN is typically 20 to 30% too narrow, by our tests."], "caution": "Some of these results are doubtful; see the notes after them.", "values": {"electron_mass_mₑ": "over 50", "electron_masses_by_direction_mₑ": {"in the ab plane": "over 50", "along c": "over 50"}, "electron_density_of_states_mass_mₑ": 39, "effective_density_of_conduction_states_at_300_K_per_cm3": 6.2e+21, "conduction_bottom_at": "zone-boundary point k = (0, 0.5, 1)", "distance_to_the_next_conduction_band_eV": 0.14, "hole_mass_mₑ": 2.6, "hole_masses_by_direction_mₑ": {"in the ab plane": 2.7, "along c": 2.3}, "hole_density_of_states_mass_mₑ": 5.5, "effective_density_of_valence_states_at_300_K_per_cm3": 3.3e+20, "valence_top_at": "Γ", "distance_to_the_next_valence_band_eV": 0.0}, "structure": {"cell": {"a": 7.187, "c": 20.203}, "sites": [["Li", "6c", 0, 0, 0.3364], ["Li", "18f", 0.0067, 0.3477, 0.8769], ["Ce", "3a", 0, 0, 0], ["Se", "18f", 0.0045, 0.3277, 0.081]], "relaxed_in": "r²SCAN", "starting_structure": "a calculated one, made by putting other elements into a structure from the Materials Project or the Crystallography Open Database and relaxing it with the learned potential PET-OMat"}, "ground_state": {"method": "r²SCAN", "program": "dft", "energy_above_hull_meV_per_atom": 20, "magnetic_order": "none"}, "notes_on_the_results": {"notes": ["The conduction band comes within 0.02 eV of its bottom at Γ too.", "Electrons, whose edge lies at the zone-boundary point k = (0, 0.5, 1): 5600 mₑ in the ab plane and 16000 along c, with a harmonic mean of 7100. Their band comes within 0.02 eV of that edge at Γ, where the gap counts as direct. Their density-of-states mass, with all bands and valleys, is 39.3 mₑ. At the edge's own wavevector, the next band lies 0.17 eV higher. Among the states within 0.1 eV of the edge, that vertical distance falls to about 0.14 eV.", "HSE06 puts the conduction bottom at zone-boundary point k = (0, 0, 1.5), so the electrons' masses may differ from these.", "The conduction band may be cerium's 4f, which r²SCAN misplaces.", "The remaining notes are on the crystal's structure and ground state.", "Its Ce comes out tetravalent, with no moment, which is doubtful in a compound without N, O, F or Cl: in our tests Ce was trivalent in all 30 such compounds that had a gap and a measured structure, though most of their formulas ask for that. So the real crystal, if it exists, may have moments on Ce, and then a narrower gap or none, whatever the method's usual error."], "on_the_method": {"known_error": "We have no test on bands as narrow as its electrons', whose masses depend strongly on the functional, and whose real carriers often hop as small polarons."}}, "run_times": {"this_property": ["r²SCAN single point with band energies, 2 runs (15 atoms, 50 k-points): 6 s (bands at 1 k-point) and 11 s (bands at 36 k-points) on 4 vCPUs (AMD EPYC).", "r²SCAN single point with band energies, 5 runs (15 atoms, 50 k-points): from 9 s (bands at 82 k-points) to 29 s (bands at 320 k-points) on 16 vCPUs, summing to 82 s.", "BoltzTraP2, band interpolation and Boltzmann transport (15 atoms, 12 bands, 625 irreducible k-points): 21 s on 4 vCPUs (Intel Xeon).", "Together these used 24 vCPU-minutes."]}}